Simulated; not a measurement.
{"formula": "Sb2AsS2", "space_group": "C2/m", "property": "point defect", "of": {"defect": "Sb vacancy", "site": ["Sb", "4i", 0.0499, 0, 0.3301]}, "method": {"name": "r²SCAN+rVV10 supercell at one k-point, searched from several starting structures in PBEsol, corrected for its size, and set against HSE06's band edges", "program": "VASP 6.6.1, with our DFT code for the band edges and the permittivity, and pydefect 0.10.1 for the correction", "known_error": "This sort of defect wasn't checked systematically, but donors' levels deeper than 0.1 eV were 0.4 eV from measured ones on average, and anion vacancies' 0.6 eV; formation energies were 0.5 eV off for Schottky and Frenkel pairs, nearly all in halides, and a like calculation of neutral oxygen vacancies was 0.8 eV off."}, "notes": ["Charges from +3 to −3 were calculated, in a supercell of 50 atoms whose images lie 10.9 Å apart. There, at one mean-value k-point, away from Γ, VASP relaxed 23 defect structures with PBEsol, and then, with r²SCAN+rVV10, the best at each charge that the defect held. A relaxation stops, often at its first step in the second functional, once it is predicted to gain under 4 meV more in the first or 8 meV in the second, and that gain is counted. One that runs out of steps may have up to 50 meV left. The size correction (after Kumagai and Oba) uses a static permittivity of 15 to over 200 by axis. Of two sites it is on the one that is lowest at a charge of +1, by 1.35 eV in PBEsol. Its other charges were started only there, and on another site its levels may differ.", "Only the nearest neighbours are listed, so longer bonds may be left out."], "caution": "Some of these results are doubtful; see the notes after them.", "structure": {"cell": {"a": 10.886, "b": 3.95, "c": 12.747, "beta": 116.44}, "sites": [["Sb", "4i", 0.0499, 0, 0.3301], ["Sb", "4i", 0.1909, 0, 0.1011], ["As", "4i", 0.3949, 0, 0.5117], ["S", "4i", 0.2037, 0, 0.7369], ["S", "4i", 0.3996, 0, 0.0747]], "relaxed_in": "r²SCAN+rVV10", "starting_structure": "a measured one from the Crystallography Open Database"}, "values": {"host_band_gap_eV": 0.64, "stable_charges": [1, -3], "further_charges_may_be_stable": true, "transition_levels": [{"charges": "+1/-3", "above_valence_band_eV": 0.34, "below_conduction_band_eV": 0.3}], "formation_energy_with_fermi_level_at_valence_band_top_eV": {"+1": 0.88, "-1": 2.02, "-3": 2.24}, "formation_energy_with_fermi_level_in_mid_gap_eV": 1.2, "growth_for_these_energies": {"favours_the_defect": "most", "chemical_potentials_from_elements_at_0_K_eV": {"Sb": -0.09}, "in_equilibrium_with": ["elemental As", "solid Sb₂S₃ from the Materials Project"]}, "opposite_growth": {"chemical_potentials_from_elements_at_0_K_eV": {"Sb": 0.0}, "in_equilibrium_with": ["elemental Sb"], "adds_to_formation_energy_eV": 0.09}}, "ground_state": {"method": "r²SCAN+rVV10", "program": "our DFT code", "energy_above_hull_meV_per_atom": 0, "magnetic_order": "none"}, "notes_on_the_results": {"notes": ["Aligned by the mean electrostatic potential, HSE06's valence-band top lies 0.13 eV below r²SCAN+rVV10's, and its conduction-band bottom 0.18 eV above r²SCAN+rVV10's, whose gap is 0.33 eV with the supercell's settings. These values leave out spin–orbit coupling, which narrows the ground state's gap by 0.03 eV. Unless it is said below, a deep level stays put while those edges move, so its depth changes by that edge's shift.", "The level (+1/−3) is where those two charges cross, but the charge −2 may be stable between them, since its hole might trap itself in so polar a crystal, and no distortion that would trap it was calculated. Whatever that state's energy, the charges −1 and −3 cross 0.11 eV above the valence-band top and 0.53 eV below the conduction-band bottom. The charge of +1 may not be stable at all, since the state at a charge of −2 may lie lower.", "At a charge of +1, one S atom nearby moves 2.1 Å, into the empty site, and then has 2 As at 2.31 Å. At a charge of −3, its nearest S (at first 2.50 Å away) moves about 0.05 Å inwards, and its 2 nearest As (at first 2.69 Å away) move about 0.4 Å inwards.", "At a charge of −1 it or the atoms near it can rearrange, but the best such structure that was found misses being stable by 0.45 eV where it comes nearest: one S atom nearby moves 2.1 Å, into the empty site, and then has 2 As at 2.31 Å.", "These further numbers aren't settled. By r²SCAN+rVV10's own states, at +1, −1 and −3, (+1/−3) lies 0.30 eV below the conduction-band bottom. With a calculated band mass of 0.34 free-electron masses, a hydrogen-like model would bind the hole at a charge of −2 by roughly 0.017 eV.", "A separate search, for the crystal's doping limits, found this defect lower, with a formation energy at the valence-band top of 1.49 eV at a charge of −3, though perhaps on another site. So a stable charge or a level may be missing or wrong here.", "The remaining notes are on the crystal's structure and ground state.", "In r²SCAN+rVV10, a gap as narrow as this crystal's is often half the real one, or less."]}, "run_times": {"this_property": ["Our DFT code, r²SCAN single point, 2 runs (10 atoms): 4 s (36 k-points) and 11 s (180 k-points) on 4 vCPUs (AMD EPYC).", "Our DFT code, r²SCAN single point with band energies (10 atoms, 120 k-points, bands at 169 k-points): 8 s on 16 vCPUs (AMD EPYC).", "Our DFT code, r²SCAN single point with band energies, 4 runs (10 atoms): from 10 s (120 k-points, bands at 10 k-points) to 22 s (108 k-points, bands at 4 k-points) on 4 vCPUs, summing to 54 s.", "Our DFT code, HSE06 single point with band energies (10 atoms, 100 k-points, bands at 3 k-points): 41 min on 16 vCPUs (AMD EPYC).", "Our DFT code, r²SCAN DFPT Γ-point phonons, permittivity and Born charges with their ground state (10 atoms, 180 k-points, 288-point k-mesh for the field's response in a reduced basis): 28 min on 16 vCPUs (AMD EPYC).", "Our DFT code, r²SCAN DFPT Γ-point phonons with their ground state (10 atoms, 735 k-points): 35 min on 16 vCPUs (AMD EPYC).", "pydefect, finite-size charge corrections, 23 runs: 2 to 3 s each on 4 vCPUs (Intel Xeon), summing to 50 s.", "Its runs, timed or not, include those on the perfect crystal, and any on an element, but not those behind its hull of competing phases."]}}